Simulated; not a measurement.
{"formula": "CrN", "space_group": "P-6m2", "property": "shifts of the vibrations at Γ with pressure", "method": {"name": "harmonic modes at Γ, from force constants by displacements in r²SCAN, in cells with 2% less and more volume, with the shape and atoms relaxed, in the same magnetic order", "program": "The DFT code, with our own scripts for the modes and their slopes", "known_error": "In our only test on a metal, Sb, the slope was nearly twice the measured one, while in 14 insulators without moments, half of 62 measured slopes, all under 10 cm⁻¹ per GPa, were met within 0.4."}, "notes": ["A Grüneisen parameter is −d ln ν/d ln V, and a slope is that times the frequency over the bulk modulus, both at zero pressure and 0 K.", "In our tests on 20 non-magnetic metals in r²SCAN, 1.5 times the k-points along each axis changed the highest line's Grüneisen parameter by 3% or less in 18, and by 10 and 14% in the other two.", "The magnetic order lowers the symmetry, and so splits some lines. Their means are given.", "In our tests, two codes' Grüneisen parameters differed by up to 0.15 for lines above 170 cm⁻¹, and mostly by up to 0.4 for those from 90 to 150, and none under 90 was compared.", "The k-points can move a metal's low modes far: in our tests a denser mesh raised one by half in one metal, and made a large imaginary one real in another.", "Wavevectors q are in the reciprocal axes of the conventional cell.", "The remaining notes are on the crystal's structure and ground state.", "r²SCAN can give a metal moments that are too large, or that the real one lacks, and can choose the wrong order."], "caution": "Some of these results are doubtful; see the notes after them.", "values": {"highest_mode_slope_cm-1_per_GPa": 4.1, "highest_mode_gruneisen_parameter": 1.68, "least_gruneisen_parameter_of_modes_from_50_cm-1": 1.68, "modes": [{"frequency_cm-1": 367, "symmetry": "A2″", "allowed_in": "infrared", "gruneisen_parameter": 4.29, "slope_cm-1_per_GPa": 7.1, "kinetic_energy_and_motion": "N 79%, Cr 21%"}, {"frequency_cm-1": 549, "symmetry": "E′", "allowed_in": "Raman and infrared", "gruneisen_parameter": 1.68, "slope_cm-1_per_GPa": 4.1, "kinetic_energy_and_motion": "N 79%, Cr 21%"}], "bulk_modulus_GPa": 223, "percent_change_of_axes_for_1_percent_of_volume": {"a": 0.38, "c": 0.23}}, "measured": ["Measured on CrN (Pnma): bulk modulus 243 GPa (zero-pressure modulus from compression).", "Measured on CrN (Pnma): bulk modulus 262 GPa (powder, 295 K, synchrotron XRD in a diamond-anvil cell)."], "structure": {"cell": {"a": 2.745, "c": 2.6}, "sites": [["Cr", "1a", 0, 0, 0], ["N", "1d", "1/3", "2/3", 0.5]], "relaxed_in": "r²SCAN", "starting_structure": "a calculated one from the Alexandria database"}, "ground_state": {"method": "r²SCAN", "program": "dft", "energy_above_hull_meV_per_atom": 333, "magnetic_order": "antiferromagnetic"}, "notes_on_the_results": {"notes": ["If it's really a metal, free electrons largely hide the infrared lines.", "Its harmonic spectrum, by frozen waves in a larger cell than the primitive one, has a mode of 168i cm⁻¹ at q = (1/4, 1/4, 0), so the crystal may distort at 0 K, and all of this is for the undistorted structure. r²SCAN can invent an imaginary mode in a magnetic metal: in our test it gave a stable ferromagnet (hcp Co) a large one, in two programs.", "The remaining notes are on the crystal's structure and ground state.", "The crystal lies 333 meV per atom above another structure of this formula, a measured one (COD 9016422) in space group Fm-3m.", "In its magnetic order, a distortion strains the crystal by up to 0.8% and shifts atoms by up to 0.05 Å, which is averaged out in the structure that is given."]}, "run_times": {"this_property": ["r²SCAN relaxation in a fixed cell, 6 runs (8 atoms, 1,372 k-points, spin-polarised): from 12 s (3 steps) to 23 s (4 steps) on 16 vCPUs (AMD EPYC), summing to 1.7 min.", "r²SCAN finite-difference Γ-point phonons with their ground state, 3 runs (8 atoms, 1,372 k-points, spin-polarised): 11 to 12 min each on 16 vCPUs (AMD EPYC), summing to 35 min.", "Together these used 9.7 vCPU-hours."]}}